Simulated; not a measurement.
{"series": "added Br, on bare Pt(111)", "what_changes": "the coverage", "about": "These values are gathered from the members' own records, and the series may have further members that aren't given here. A pair of members is compared in the methods that have both. The methods disagree on it if two put it in opposite orders, each by more than any stated margin, and it's otherwise too close to tell if one is within that margin. Signs are counted likewise. A percentage is null where the mean size is within the margin. Agreement between methods doesn't show that they're right.", "quantities": [{"quantity": "the mean energy of 1/2 Br₂(g) → Br(surface), in eV", "methods_and_checks": ["r²SCAN+rVV10, on the lowest structures that a search on learned potentials and DFT's relaxations found. A mean or a change counts from the starting surface. RPBE and rev-vdW-DF2 are single points on the r²SCAN+rVV10 structures and lattice, and of those only rev-vdW-DF2 has dispersion. The cell keeps the untreated lattice, so a modified layer can be strained. Energies have no zero-point, thermal or spin–orbit terms, and none is a barrier. Against measurements, r²SCAN+rVV10 overbound atoms on metals by a mean 12% of their bonds (28% for halogens), where RPBE erred by 5%, and its shifts of levels were off by 38%. Both missed our marks."], "members": [{"member": "1.2 per nm², or 1/12 for each (1×1) cell of the unreconstructed face", "note": "The added atoms lie on the surface, and break none of its back bonds. Its own record lists a doubt.", "r²SCAN+rVV10": -1.77, "RPBE": -0.96, "rev-vdW-DF2": -1.54}, {"member": "3.7 per nm², or 1/4 for each (1×1) cell of the unreconstructed face", "note": "The added atoms lie on the surface, and break none of its back bonds. Its own record lists a doubt.", "r²SCAN+rVV10": -1.68, "RPBE": -0.85, "rev-vdW-DF2": -1.45}, {"member": "5.0 per nm², or 1/3 for each (1×1) cell of the unreconstructed face", "note": "The added atoms lie on the surface, and break none of its back bonds. Its own record lists a doubt.", "r²SCAN+rVV10": -1.65, "RPBE": -0.81, "rev-vdW-DF2": -1.41}, {"member": "7.5 per nm², or 1/2 for each (1×1) cell of the unreconstructed face", "note": "Back bonds broken in the cell: 9. Added atoms that lie beneath a neighbour: 1. Atoms other than H, N, O, S and halogens that lie over 1.2 Å from the starting places that they best match: 1 Pt (up to 5.3 Å; 1 lifted by over 1.5 Å, and at most 2.7). New bonds among the surface's own atoms: 1 Pt–Pt. A structure with no broken back bond, and no added atom beneath a neighbour, is within 0.01 eV for each added atom, which is too near to rank. Its own record lists a doubt.", "r²SCAN+rVV10": -1.45, "RPBE": -0.74, "rev-vdW-DF2": -1.24}, {"member": "11.2 per nm², or 3/4 for each (1×1) cell of the unreconstructed face", "note": "Back bonds broken in the cell: 9. Added atoms that lie beneath a neighbour: 3. Atoms other than H, N, O, S and halogens that lie over 1.2 Å from the starting places that they best match: 1 Pt (up to 5.7 Å; 1 lifted by over 1.5 Å, and at most 3.9). Its own record lists a doubt.", "r²SCAN+rVV10": -1.21, "RPBE": -0.53, "rev-vdW-DF2": -1.03}, {"member": "15.0 per nm², or 1 for each (1×1) cell of the unreconstructed face", "note": "Back bonds broken in the cell: 18. Added atoms that lie beneath a neighbour: 5. Atoms other than H, N, O, S and halogens that lie over 1.2 Å from the starting places that they best match: 2 Pt (up to 5.6 Å; 2 lifted by over 1.5 Å, and at most 3.9). Its own record lists a doubt.", "r²SCAN+rVV10": -1.07, "RPBE": -0.45, "rev-vdW-DF2": -0.91}], "agreement": {"margin": 0.03, "all methods": {"on_each_member's_sign": {"agree": 6, "disagree": 0}, "on_each_pair's_order": {"agree": 14, "disagree": 0, "too_close_to_tell": 1}}, "RPBE against r²SCAN+rVV10": {"on_each_member's_sign": {"agree": 6, "disagree": 0}, "on_each_pair's_order": {"agree": 14, "disagree": 0, "too_close_to_tell": 1}, "mean_difference": 0.748, "mean_absolute_difference_as_percent_of_the_mean_size": 50.8, "mean_absolute_difference_in_changes_between_members_as_percent_of_their_mean_size": 32.3}, "rev-vdW-DF2 against r²SCAN+rVV10": {"on_each_member's_sign": {"agree": 6, "disagree": 0}, "on_each_pair's_order": {"agree": 14, "disagree": 0, "too_close_to_tell": 1}, "mean_difference": 0.208, "mean_absolute_difference_as_percent_of_the_mean_size": 14.2, "mean_absolute_difference_in_changes_between_members_as_percent_of_their_mean_size": 11.2}}}, {"quantity": "the change of the work function, in eV", "methods_and_checks": [{"for": ["1.2 per nm², or 1/12 for each (1×1) cell of the unreconstructed face", "3.7 per nm², or 1/4 for each (1×1) cell of the unreconstructed face", "5.0 per nm², or 1/3 for each (1×1) cell of the unreconstructed face"], "about": "r²SCAN+rVV10, on the lowest structures that a search on learned potentials and DFT's relaxations found. A mean or a change counts from the starting surface. RPBE and rev-vdW-DF2 are single points on the r²SCAN+rVV10 structures and lattice, and of those only rev-vdW-DF2 has dispersion. The cell keeps the untreated lattice, so a modified layer can be strained. Energies have no zero-point, thermal or spin–orbit terms, and none is a barrier. Against measurements, r²SCAN+rVV10 overbound atoms on metals by a mean 12% of their bonds (28% for halogens), where RPBE erred by 5%, and its shifts of levels were off by 38%. Both missed our marks."}, {"for": ["7.5 per nm², or 1/2 for each (1×1) cell of the unreconstructed face", "11.2 per nm², or 3/4 for each (1×1) cell of the unreconstructed face", "15.0 per nm², or 1 for each (1×1) cell of the unreconstructed face"], "about": "r²SCAN+rVV10, on the lowest structures that a search on learned potentials and DFT's relaxations found. A mean or a change counts from the starting surface. RPBE and rev-vdW-DF2 are single points on the r²SCAN+rVV10 structures and lattice, and of those only rev-vdW-DF2 has dispersion. The cell keeps the untreated lattice, so a modified layer can be strained. Energies have no zero-point, thermal or spin–orbit terms, and none is a barrier. Against measurements, r²SCAN+rVV10 overbound atoms on metals by a mean 12% of their bonds (28% for halogens), where RPBE erred by 5%, and its shifts of levels were off by 38%. Both missed our marks. A rebuilt layer's shift of levels depends on the structure that its search ended in, which all the methods share. In 76 such layers a second search moved it by a mean 22% (0.24 eV) in r²SCAN+rVV10, and by up to 2 eV, with a change of sign. It moved 78 plain overlayers' shifts by a mean 4%, and seven of those by 0.05 to 0.5 eV."}], "members": [{"member": "1.2 per nm², or 1/12 for each (1×1) cell of the unreconstructed face", "note": "Its own record lists a doubt.", "r²SCAN+rVV10": -0.35, "RPBE": -0.36, "rev-vdW-DF2": -0.4}, {"member": "3.7 per nm², or 1/4 for each (1×1) cell of the unreconstructed face", "note": "Its own record lists a doubt.", "r²SCAN+rVV10": -0.73, "RPBE": -0.72, "rev-vdW-DF2": -0.83}, {"member": "5.0 per nm², or 1/3 for each (1×1) cell of the unreconstructed face", "note": "Its own record lists a doubt.", "r²SCAN+rVV10": -0.79, "RPBE": -0.78, "rev-vdW-DF2": -0.9}, {"member": "7.5 per nm², or 1/2 for each (1×1) cell of the unreconstructed face", "note": "Its own record lists a doubt.", "r²SCAN+rVV10": -0.28, "RPBE": -0.27, "rev-vdW-DF2": -0.41}, {"member": "11.2 per nm², or 3/4 for each (1×1) cell of the unreconstructed face", "note": "Its own record lists a doubt.", "r²SCAN+rVV10": 0.79, "RPBE": 0.72, "rev-vdW-DF2": 0.52}, {"member": "15.0 per nm², or 1 for each (1×1) cell of the unreconstructed face", "note": "Its own record lists a doubt.", "r²SCAN+rVV10": 0.53, "RPBE": 0.54, "rev-vdW-DF2": 0.36}], "agreement": {"margin": 0.03, "all methods": {"on_each_member's_sign": {"agree": 6, "disagree": 0}, "on_each_pair's_order": {"agree": 14, "disagree": 0, "too_close_to_tell": 1}}, "RPBE against r²SCAN+rVV10": {"on_each_member's_sign": {"agree": 6, "disagree": 0}, "on_each_pair's_order": {"agree": 15, "disagree": 0}, "mean_difference": -0.00667, "mean_absolute_difference_as_percent_of_the_mean_size": 3.5, "mean_absolute_difference_in_changes_between_members_as_percent_of_their_mean_size": 3.9}, "rev-vdW-DF2 against r²SCAN+rVV10": {"on_each_member's_sign": {"agree": 6, "disagree": 0}, "on_each_pair's_order": {"agree": 14, "disagree": 0, "too_close_to_tell": 1}, "mean_difference": -0.138, "mean_absolute_difference_as_percent_of_the_mean_size": 23.9, "mean_absolute_difference_in_changes_between_members_as_percent_of_their_mean_size": 11.3}}}, {"quantity": "the energy to take off Pt(g), in eV", "methods_and_checks": ["r²SCAN+rVV10. Each value is one local removal from the lowest structure that a search found, with ligands from within 5 Å. What stays behind was only relaxed, so a value is an upper bound, and can jump by several eV between members with the atom that was within reach and how well its hole heals. All the methods share those structures, so their agreement doesn't make such a jump a trend in etching. None has been checked against a measurement. RPBE and rev-vdW-DF2 are single points on the r²SCAN+rVV10 structures and lattice, and of those only rev-vdW-DF2 has dispersion. The cell keeps the untreated lattice, so a modified layer can be strained. Energies have no zero-point, thermal or spin–orbit terms, and none is a barrier."], "members": [{"member": "1.2 per nm², or 1/12 for each (1×1) cell of the unreconstructed face", "note": "Bonds cut: 9 Pt–Pt and 1 Pt–Br. Its own record lists a doubt.", "r²SCAN+rVV10": 6.98, "RPBE": 5.4, "rev-vdW-DF2": 6.65}, {"member": "3.7 per nm², or 1/4 for each (1×1) cell of the unreconstructed face", "note": "Bonds cut: 9 Pt–Pt and 1 Pt–Br. Its own record lists a doubt.", "r²SCAN+rVV10": 6.46, "RPBE": 4.86, "rev-vdW-DF2": 6.2}, {"member": "5.0 per nm², or 1/3 for each (1×1) cell of the unreconstructed face", "note": "Bonds cut: 9 Pt–Pt and 1 Pt–Br. Its own record lists a doubt.", "r²SCAN+rVV10": 6.29, "RPBE": 4.72, "rev-vdW-DF2": 6.06}], "agreement": {"margin": 0.03, "all methods": {"on_each_member's_sign": {"agree": 3, "disagree": 0}, "on_each_pair's_order": {"agree": 3, "disagree": 0}}, "RPBE against r²SCAN+rVV10": {"on_each_member's_sign": {"agree": 3, "disagree": 0}, "on_each_pair's_order": {"agree": 3, "disagree": 0}, "mean_difference": -1.58, "mean_absolute_difference_as_percent_of_the_mean_size": 24.1, "mean_absolute_difference_in_changes_between_members_as_percent_of_their_mean_size": 4.3}, "rev-vdW-DF2 against r²SCAN+rVV10": {"on_each_member's_sign": {"agree": 3, "disagree": 0}, "on_each_pair's_order": {"agree": 3, "disagree": 0}, "mean_difference": -0.273, "mean_absolute_difference_as_percent_of_the_mean_size": 4.2, "mean_absolute_difference_in_changes_between_members_as_percent_of_their_mean_size": 14.5}}}, {"quantity": "the energy to take off PtBr₂(g), in eV", "methods_and_checks": ["r²SCAN+rVV10. Each value is one local removal from the lowest structure that a search found, with ligands from within 5 Å. What stays behind was only relaxed, so a value is an upper bound, and can jump by several eV between members with the atom that was within reach and how well its hole heals. All the methods share those structures, so their agreement doesn't make such a jump a trend in etching. None has been checked against a measurement. RPBE and rev-vdW-DF2 are single points on the r²SCAN+rVV10 structures and lattice, and of those only rev-vdW-DF2 has dispersion. The cell keeps the untreated lattice, so a modified layer can be strained. Energies have no zero-point, thermal or spin–orbit terms, and none is a barrier."], "members": [{"member": "3.7 per nm², or 1/4 for each (1×1) cell of the unreconstructed face", "note": "Bonds cut: 9 Pt–Pt and 5 Pt–Br. It had 1 of its 2 ligands, and took 1 from other atoms. With the rest in its lowest known form it would be 5.54 eV in r²SCAN+rVV10, by a run with a doubt. Its own record lists a doubt.", "r²SCAN+rVV10": 5.87, "RPBE": 3.24, "rev-vdW-DF2": 5.29}, {"member": "5.0 per nm², or 1/3 for each (1×1) cell of the unreconstructed face", "note": "Bonds cut: 9 Pt–Pt and 5 Pt–Br. It had 1 of its 2 ligands, and took 1 from other atoms. With the rest in its lowest known form it would be 5.06 eV in r²SCAN+rVV10. Its own record lists a doubt.", "r²SCAN+rVV10": 5.58, "RPBE": 2.95, "rev-vdW-DF2": 5.02}, {"member": "7.5 per nm², or 1/2 for each (1×1) cell of the unreconstructed face", "note": "Bonds cut: 1 Pt–Pt and 3 Pt–Br. It had 2 of its 2 ligands already. Its own record lists a doubt.", "r²SCAN+rVV10": 3.66, "RPBE": 1.72, "rev-vdW-DF2": 3.34}, {"member": "11.2 per nm², or 3/4 for each (1×1) cell of the unreconstructed face", "note": "Bonds cut: 3 Pt–Br. It had 2 of its 2 ligands already. Its own record lists a doubt.", "r²SCAN+rVV10": 2.66, "RPBE": 1.48, "rev-vdW-DF2": 2.47}, {"member": "15.0 per nm², or 1 for each (1×1) cell of the unreconstructed face", "note": "Bonds cut: 4 Pt–Br. It had 2 of its 2 ligands already. Its own record lists a doubt.", "r²SCAN+rVV10": 2.54, "RPBE": 0.78, "rev-vdW-DF2": 2.4}], "agreement": {"margin": 0.03, "all methods": {"on_each_member's_sign": {"agree": 5, "disagree": 0}, "on_each_pair's_order": {"agree": 10, "disagree": 0}}, "RPBE against r²SCAN+rVV10": {"on_each_member's_sign": {"agree": 5, "disagree": 0}, "on_each_pair's_order": {"agree": 10, "disagree": 0}, "mean_difference": -2.03, "mean_absolute_difference_as_percent_of_the_mean_size": 49.9, "mean_absolute_difference_in_changes_between_members_as_percent_of_their_mean_size": 39.4}, "rev-vdW-DF2 against r²SCAN+rVV10": {"on_each_member's_sign": {"agree": 5, "disagree": 0}, "on_each_pair's_order": {"agree": 10, "disagree": 0}, "mean_difference": -0.358, "mean_absolute_difference_as_percent_of_the_mean_size": 8.8, "mean_absolute_difference_in_changes_between_members_as_percent_of_their_mean_size": 13.0}}}, {"quantity": "the energy to take off PtBr₄(g), in eV", "methods_and_checks": ["r²SCAN+rVV10. Each value is one local removal from the lowest structure that a search found, with ligands from within 5 Å. What stays behind was only relaxed, so a value is an upper bound, and can jump by several eV between members with the atom that was within reach and how well its hole heals. All the methods share those structures, so their agreement doesn't make such a jump a trend in etching. None has been checked against a measurement. RPBE and rev-vdW-DF2 are single points on the r²SCAN+rVV10 structures and lattice, and of those only rev-vdW-DF2 has dispersion. The cell keeps the untreated lattice, so a modified layer can be strained. Energies have no zero-point, thermal or spin–orbit terms, and none is a barrier."], "members": [{"member": "5.0 per nm², or 1/3 for each (1×1) cell of the unreconstructed face", "note": "Bonds cut: 11 Pt–Br and 9 Pt–Pt. It had 1 of its 4 ligands, and took 3 from other atoms. Its own record lists a doubt.", "r²SCAN+rVV10": 7.64, "RPBE": 3.87, "rev-vdW-DF2": 6.67}, {"member": "7.5 per nm², or 1/2 for each (1×1) cell of the unreconstructed face", "note": "Bonds cut: 1 Pt–Pt and 4 Pt–Br. It had 4 of its 4 ligands already. Its own record lists a doubt.", "r²SCAN+rVV10": 5.5, "RPBE": 2.47, "rev-vdW-DF2": 4.76}, {"member": "11.2 per nm², or 3/4 for each (1×1) cell of the unreconstructed face", "note": "Bonds cut: 3 Pt–Br. It had 4 of its 4 ligands already. With the rest in its lowest known form it would be 2.73 eV in r²SCAN+rVV10. Its own record lists a doubt.", "r²SCAN+rVV10": 3.25, "RPBE": 0.84, "rev-vdW-DF2": 2.8}, {"member": "15.0 per nm², or 1 for each (1×1) cell of the unreconstructed face", "note": "Bonds cut: 4 Pt–Br. It had 4 of its 4 ligands already. Its own record lists a doubt.", "r²SCAN+rVV10": 3.2, "RPBE": 0.47, "rev-vdW-DF2": 2.81}], "agreement": {"margin": 0.03, "all methods": {"on_each_member's_sign": {"agree": 4, "disagree": 0}, "on_each_pair's_order": {"agree": 5, "disagree": 0, "too_close_to_tell": 1}}, "RPBE against r²SCAN+rVV10": {"on_each_member's_sign": {"agree": 4, "disagree": 0}, "on_each_pair's_order": {"agree": 6, "disagree": 0}, "mean_difference": -2.98, "mean_absolute_difference_as_percent_of_the_mean_size": 60.9, "mean_absolute_difference_in_changes_between_members_as_percent_of_their_mean_size": 28.1}, "rev-vdW-DF2 against r²SCAN+rVV10": {"on_each_member's_sign": {"agree": 4, "disagree": 0}, "on_each_pair's_order": {"agree": 5, "disagree": 0, "too_close_to_tell": 1}, "mean_difference": -0.638, "mean_absolute_difference_as_percent_of_the_mean_size": 13.0, "mean_absolute_difference_in_changes_between_members_as_percent_of_their_mean_size": 13.0}}}]}